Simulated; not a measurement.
{"formula": "K3Zn2F7", "space_group": "I4/mmm", "property": "electric field gradients and quadrupole couplings", "method": {"name": "r²SCAN", "program": "dft", "known_error": "In our tests on 74 crystals, 83 quadrupole couplings of various elements lay typically 10% from the measured ones, and within 25% four times in five, though small ones can be far off."}, "notes": ["The gradients are for atoms at rest. Vzz is the tensor's principal value of largest size. A coupling is the size of eQVzz/h, for the isotope's tabulated quadrupole moment Q (Stone, IAEA, INDC(NDS)-0833, 2021). A site's number counts its element's sites in the structure's order.", "The remaining notes are on the crystal's structure and ground state.", "The gap of a halide in r²SCAN is typically 25 to 35% too narrow, by our tests."], "structure": {"cell": {"a": 4.05, "c": 21.085}, "sites": [["K", "2a", 0, 0, 0], ["K", "4e", 0, 0, 0.1844], ["Zn", "4e", 0, 0, 0.4035], ["F", "2b", 0, 0, 0.5], ["F", "4e", 0, 0, 0.3083], ["F", "8g", 0, 0.5, 0.0949]], "relaxed_in": "r²SCAN", "starting_structure": "a measured one from the Crystallography Open Database"}, "values": {"sites": {"K1": {"Vzz_1e21_V_per_m2": 0.25, "asymmetry": 0.0, "isotope": "39K", "quadrupole_coupling_size_MHz": 0.359, "highest_NQR_line_MHz": 0.18}, "K2": {"Vzz_1e21_V_per_m2": -0.98, "asymmetry": 0.0, "isotope": "39K", "quadrupole_coupling_size_MHz": 1.43, "highest_NQR_line_MHz": 0.717}, "Zn": {"Vzz_1e21_V_per_m2": -1.11, "asymmetry": 0.0, "Vzz_axis": "along c (towards a neighbouring F)", "isotope": "67Zn", "quadrupole_coupling_size_MHz": 3.28, "highest_NQR_line_MHz": 0.983}, "F1": {"Vzz_1e21_V_per_m2": 9.27, "asymmetry": 0.0}, "F2": {"Vzz_1e21_V_per_m2": 5.01, "asymmetry": 0.0}, "F3": {"Vzz_1e21_V_per_m2": 8.97, "asymmetry": 0.04}}}, "ground_state": {"method": "r²SCAN", "program": "dft", "energy_above_hull_meV_per_atom": 0, "magnetic_order": "none"}, "run_times": {"this_property": ["r²SCAN single point with electric field gradients (12 atoms, 243 k-points): 7 s on 4 vCPUs (AMD EPYC)."]}}